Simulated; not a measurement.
{"formula": "Sr2ScInS5", "space_group": "Cmc2_1", "property": "large polarons", "method": {"name": "r²SCAN, by Fröhlich's model and Feynman's solution of it, from the band masses, the Born charges and the vibrations at Γ", "program": "dft", "known_error": "In our tests on six simple semiconductors and halides, the electrons' coupling lay within 20% of the value that follows from measurements in five (listed by Devreese, arXiv:cond-mat/0004497) and was half of it in CuCl (whose measured phonon we took from memory), and holes, edges of d or f bands and compounds of Pb, Bi or Po weren't tested."}, "notes": ["Spin–orbit coupling is left out. Where an edge is made of the levels of In, other than s levels, it can change that carrier's mass severalfold, and the other values change with the mass.", "Masses are in electron masses, at the polar phonons' energy from each band edge, and α is the Fröhlich coupling. The model leaves out short-range forces, which can trap a carrier whatever its α.", "Here k is in the reciprocal vectors of the cell that is given.", "The remaining notes are on the crystal's structure and ground state.", "The gap in r²SCAN is typically 20 to 30% too narrow, by our tests."], "values": {"electron_frohlich_coupling": 2.04, "electron_polaron_binding_meV": 68, "electron_polaron_mass_m_e": 0.96, "hole_frohlich_coupling": 2.45, "hole_polaron_binding_meV": 84, "hole_polaron_mass_m_e": 1.7, "mean_longitudinal_polar_phonon_meV": 33}, "structure": {"cell": {"a": 3.955, "b": 17.206, "c": 12.544}, "sites": [["Sr", "4a", 0, 0.1127, 0], ["Sr", "4a", 0, 0.1371, 0.3694], ["Sc", "4a", 0, 0.2164, 0.6573], ["In", "4a", 0, 0.4514, 0.2336], ["S", "4a", 0, 0.0561, 0.6186], ["S", "4a", 0, 0.2847, 0.0225], ["S", "4a", 0, 0.3094, 0.299], ["S", "4a", 0, 0.3599, 0.679], ["S", "4a", 0, 0.4941, 0.9088]], "relaxed_in": "r²SCAN", "starting_structure": "a calculated one from the Alexandria database"}, "ground_state": {"method": "r²SCAN", "program": "dft", "energy_above_hull_meV_per_atom": 22, "magnetic_order": "none"}, "notes_on_the_results": {"notes": ["ε∞ is 5.60 and ε₀ is 16.3, and 1/ε∞ − 1/ε₀, as a mean over directions, is 0.117. The longitudinal polar modes that screen most lie between 18 and 46 meV.", "Electrons, at the zone-boundary point k = (0, 1, 0): the conductivity mass is 0.61, and α uses ⟨√m⟩² = 0.69. Summed over the polar modes, α is 2.04, and with a mean phonon of 33 meV the length √(ħ/2mω) is 13.0 Å. The polaron is bound by 68.3 meV, and its mass is 0.96. With the band's anisotropy, the coupling is taken to add to the polaron's mass as α = 2.33 would in a round band. By direction and band, the masses run from about 0.35 to 2.0 or more, so one mass stands for them only roughly.", "Holes, at Γ: the conductivity mass is 0.88, and α uses ⟨√m⟩² = 1.0. Summed over the polar modes, α is 2.45, and with a mean phonon of 33 meV the length √(ħ/2mω) is 10.6 Å. The polaron is bound by 84.1 meV, and its mass is 1.7. With the band's anisotropy, the coupling is taken to add to the polaron's mass as α = 3.08 would in a round band. By direction and band, the masses run from about 0.38 to 1.9 or more, so one mass stands for them only roughly."]}, "run_times": {"this_property": ["r²SCAN DFPT Γ-point phonons, permittivity and Born charges with their ground state (18 atoms, 40 k-points, further k-points of its own for the field's response): 73 s on 16 vCPUs (AMD EPYC).", "r²SCAN single point with band energies, 2 runs (18 atoms, 24 k-points, bands at 56 k-points): 12 to 31 s each on 16 vCPUs.", "Together these used 31 vCPU-minutes."]}}